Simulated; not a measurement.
{"formula": "Sr4CoRe2O12", "space_group": "R-3m", "property": "lattice thermal conductivity", "of": {"temperature_K": 300}, "method": {"name": "harmonic phonons by finite displacements in r²SCAN+U", "program": "Our DFT code for the forces and phonopy 4.13 for the interpolation, with our own scripts for the force constants and sums", "known_error": "In our tests of r²SCAN, 11 of 136 crystals with a measured structure had an imaginary mode, and in 7 crystals whose lowest mode was at 20i to 73i cm⁻¹, VASP's lay within 9 cm⁻¹ of it."}, "notes": ["Its magnetic state has less symmetry than its space group, as has any distortion that comes with it, which can split modes, and where it makes two kinds of one named point, the softer is listed.", "The values leave out spin–orbit coupling.", "The remaining notes are on the crystal's structure and ground state.", "In our tests on oxides, the gap in r²SCAN with a U missed measured ones by 0.5 eV on average, and was about as often too wide as too narrow.", "r²SCAN+U can choose the wrong magnetic order, or give one to a crystal that really has none."], "caution": "Some of these results are doubtful; see the notes after them.", "values": {"conductivity_W_per_m_K": null}, "structure": {"cell": {"a": 5.54, "c": 26.85}, "sites": [["Sr", "6c", 0, 0, 0.1326], ["Sr", "6c", 0, 0, 0.2918], ["Co", "3a", 0, 0, 0], ["Re", "6c", 0, 0, 0.4209], ["O", "18h", 0.1584, 0.8416, 0.623], ["O", "18h", 0.1623, 0.8377, 0.4564]], "relaxed_in": "r²SCAN+U (U = 2.3 eV on Co)", "starting_structure": "a calculated one from the Open Quantum Materials Database"}, "ground_state": {"method": "r²SCAN+U", "program": "our DFT code", "energy_above_hull_meV_per_atom": 0, "magnetic_order": "antiferromagnetic"}, "notes_on_the_results": {"notes": ["No conductivity was calculated, since the Boltzmann equation needs every phonon to be real.", "There are imaginary modes at 6 of the 6 wavevectors that were calculated. The lowest calculated mode is 106i cm⁻¹ at Γ. It has 100% of its kinetic energy on O, and moves the atoms mostly perpendicular to c. O moves furthest. So the crystal would distort at 0 K, unless zero-point motion prevents it. Heat can make such a structure stable, which harmonic phonons can't show."]}, "run_times": {"this_property": ["Our DFT code, r²SCAN+U single point, 151 runs (spin-polarised): from 31 s (38 atoms, 60 k-points) to 3.2 min (76 atoms, 30 k-points) on 16 vCPUs, summing to 4.3 h.", "Our DFT code, PBEsol+U single point, 2 runs (38 atoms, 16 k-points, spin-polarised): 21 to 25 s each on 4 vCPUs (AMD EPYC).", "Our DFT code, PBEsol+U single point (38 atoms, 80 k-points, spin-polarised): 34 s on 16 vCPUs (AMD EPYC).", "Our DFT code, PBEsol+U search for the lowest filling of the orbitals (38 atoms, 9 k-points, spin-polarised, light settings): 1.9 min on 4 vCPUs (AMD EPYC).", "Our DFT code, PBEsol+U relaxation (38 atoms, 16 k-points, spin-polarised, 11 steps): 30 s on 16 vCPUs (AMD EPYC).", "Our DFT code, PBEsol+U single point with band energies, 2 runs (38 atoms, 80 k-points, spin-polarised): 42 s (bands at 5 k-points) and 48 s (bands at 42 k-points) on 16 vCPUs (AMD EPYC).", "Our DFT code, PBEsol+U DFPT permittivity and Born charges with their ground state (38 atoms, 60 k-points, further k-points of its own for the field's response, spin-polarised): 11 min on 16 vCPUs (AMD EPYC).", "phonopy, phonon spectrum and thermal properties from given force constants (19 atoms): 11 s on 4 vCPUs (AMD EPYC).", "phonopy, phonon density of states from given force constants (19 atoms): 5 s on 4 vCPUs (AMD EPYC).", "Together these used 73 vCPU-hours."]}}